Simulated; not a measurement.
{"material": "amorphous La₀.₈Y₀.₂O₁.₀₉N₀.₂₇ on monolayer MoSe₂", "family": "amorphous insulators on monolayer channels", "design": {"channel": "MoSe2", "host": "La", "guest": "Y", "share": 0.2, "nitrogen": 0.2}, "what": "one periodic stack of amorphous La₀.₈Y₀.₂O₁.₀₉N₀.₂₇ and monolayer MoSe₂, with two interfaces", "formula": "La36Mo12Y9H8N13O52Se24", "method": "A stack is periodic, with one perfect trigonal prismatic sheet of 12 formula units between the two faces of a film of the insulator. The film was melted and quenched alone by the learned potential PET-MAD, with every mass set to 25 u, and four hydrogens on each face, which extra anions balance (two H₂O in an oxide). Restraints kept it within 21 Å, the anions apart, and each hydrogen on an anion near its face. That potential, with D3's dispersion, laid the sheet on the film and set the stack's height. Then r²SCAN+rVV10 relaxed its atoms for up to about eight steps at Γ, and r²SCAN at one other k-point lined up the sheet and the film's middle by the potentials at their atoms. The insulator's edges are medians over 6 cells of the glass alone, which PET-MAD quenched and r²SCAN relaxed. They are from PBE0 with 1/ε∞ of exact exchange, in one snapshot of PET-MAD's zero-point and 300 K vibrations. The sheet is cut from the 2H crystal, as r²SCAN+rVV10 relaxes that. Its edges are the free sheet's in HSE06, each moved as spin–orbit coupling moves r²SCAN's. The code is our DFT code, but for the crystal, the spin–orbit shifts and the glass's ε∞, which are VASP's.", "check_against_measurements": {"summary": "This method failed its check, against 20 barriers for holes by photoemission on MoS₂ and WS₂ of one or more layers. A change of insulator was 1.31 eV off (root mean square), where 0.5 was allowed and predicting no change gives 1.28. The values were 1.0 eV off, and the worst, one each of TiO₂ and ZnO, 2.5 eV. Three changes of channel on silica were 0.95 eV off, against 0.57. Six conduction edges by internal photoemission were from 0.4 eV too low to 1.4 eV too high. These figures are from before hydrogen was tethered to the anions in the melt. The channel's gap, which the barrier for electrons subtracts, is unchecked, as are the density, the permittivity and the bonds.", "properties": {}}, "caveats": ["The barriers rest on the dipoles of the film's faces, which the potential and the assumed amount of hydrogen set, and the standard errors leave that out. The potential feels no long-range field, and nothing keeps a film unpolarised. So a stack's barriers are for the film's middle, between faces whose own can differ by 2 eV. An insulator that is grown on a sheet may meet it quite differently, and its screening of the sheet's gap isn't included.", "A stack has a gap if r²SCAN gives it over 0.3 eV at its one k-point. The others are averaged in, and the mean is unsound if they are the majority.", "By our own rule, a cell is partly crystallised if its cations' strongest Bragg peak is over half a perfect crystal's. Glassy ones have 0.15 to 0.4 of it, and some lie between.", "The hybrid's gaps of these glasses can miss those of real films by about 2 eV either way. Silica's is 9.9 eV against a measured 8.9 (Afanas'ev and Stesmans, 2000).", "The quick quench leaves defects in some films, such as molecules of water, or silicon with under four anions."], "this_stack": {"electron_barrier_ev": null, "hole_barrier_ev": null, "r2scan_gap_at_one_k_point_ev": 0.067}, "mean_of_all_stacks": {"electron_barrier_ev": null, "hole_barrier_ev": null, "percent_with_a_gap": 6.25}, "partly_crystallised": false, "strongest_bragg_peak_of_the_cations": 0.402, "closest_pair_across_without_hydrogen": {"atoms": "Se–O", "angstrom": 3.03}, "hydrogens_on_no_anion": 0, "oxygens_with_two_or_more_hydrogens": 0, "quench_ps": 15.0, "structure_from_learned_potential": {"lattice_angstrom": [[11.46, 0.0, 0.0], [-5.73, 9.924, 0.0], [0.0, 0.0, 25.072]], "sites_fractional": [["Mo", 0.169, 0.6865, 0.0634], ["Se", 0.8351, 0.3549, 0.9977], ["Se", 0.8346, 0.353, 0.1285], ["Mo", 0.3357, 0.02, 0.0633], ["Se", 0.0022, 0.6873, 0.9968], ["Se", 0.0031, 0.6876, 0.1289], ["Mo", 0.1691, 0.1858, 0.0637], ["Se", 0.8354, 0.8539, 0.997], ["Se", 0.8346, 0.8526, 0.1297], ["Mo", 0.3352, 0.5208, 0.0628], ["Se", 0.0022, 0.1858, 0.999], ["Se", 0.0011, 0.1866, 0.1291], ["Mo", 0.5024, 0.8535, 0.0633], ["Se", 0.1681, 0.5203, 0.997], ["Se", 0.1697, 0.5204, 0.1299], ["Mo", 0.5009, 0.3522, 0.0619], ["Se", 0.1678, 0.0184, 0.9979], ["Se", 0.1685, 0.0188, 0.1292], ["Mo", 0.6677, 0.6892, 0.0628], ["Se", 0.3339, 0.3526, 0.9971], ["Se", 0.3364, 0.3541, 0.1288], ["Mo", 0.8336, 0.018, 0.0637], ["Se", 0.501, 0.6871, 0.9966], ["Se", 0.5006, 0.6866, 0.129], ["Mo", 0.6685, 0.1848, 0.0628], ["Se", 0.3355, 0.8538, 0.9977], ["Se", 0.3353, 0.8535, 0.1296], ["Mo", 0.8355, 0.5216, 0.0632], ["Se", 0.5012, 0.185, 0.9965], ["Se", 0.5043, 0.1877, 0.1278], ["Mo", 0.0006, 0.8528, 0.0634], ["Se", 0.6694, 0.5225, 0.9971], ["Se", 0.6644, 0.5203, 0.1269], ["Mo", 0.0032, 0.3549, 0.0636], ["Se", 0.6692, 0.0192, 0.9968], ["Se", 0.668, 0.0191, 0.1295], ["Y", 0.3275, 0.3464, 0.3794], ["Y", 0.5646, 0.4447, 0.5096], ["La", 0.5656, 0.4778, 0.6509], ["O", 0.5452, 0.5073, 0.3587], ["La", 0.7142, 0.9731, 0.2941], ["La", 0.256, 0.1692, 0.5936], ["O", 0.0181, 0.7495, 0.564], ["Y", 0.7334, 0.6024, 0.86], ["La", 0.8707, 0.1976, 0.7204], ["N", 0.4186, 0.5746, 0.679], ["La", 0.1148, 0.9598, 0.3692], ["La", 0.7115, 0.4426, 0.3874], ["La", 0.2855, 0.5729, 0.2943], ["O", 0.18, 0.076, 0.8694], ["La", 0.3959, 0.1228, 0.4526], ["La", 0.8182, 0.3366, 0.2678], ["O", 0.6776, 0.4246, 0.578], ["N", 0.2077, 0.4898, 0.379], ["O", 0.0879, 0.4554, 0.5688], ["O", 0.5142, 0.0521, 0.3843], ["La", 0.7081, 0.2804, 0.8562], ["La", 0.3658, 0.293, 0.8656], ["O", 0.188, 0.9199, 0.4538], ["La", 0.3783, 0.8157, 0.4011], ["La", 0.702, 0.125, 0.4482], ["O", 0.8725, 0.5259, 0.8393], ["N", 0.9085, 0.6559, 0.3568], ["La", 0.2596, 0.826, 0.5324], ["N", 0.29, 0.5978, 0.7852], ["O", 0.3362, 0.1565, 0.362], ["Y", 0.9417, 0.0471, 0.4652], ["O", 0.3987, 0.8047, 0.5981], ["O", 0.6262, 0.291, 0.4725], ["O", 0.1104, 0.9977, 0.6549], ["N", 0.08, 0.2833, 0.6726], ["La", 0.823, 0.838, 0.7591], ["O", 0.1771, 0.3209, 0.8643], ["O", 0.3715, 0.1853, 0.2412], ["O", 0.6995, 0.0822, 0.5502], ["La", 0.8801, 0.8576, 0.6127], ["O", 0.0602, 0.5333, 0.2805], ["La", 0.1195, 0.4818, 0.8461], ["O", 0.3876, 0.3256, 0.4611], ["La", 0.0025, 0.2573, 0.357], ["La", 0.8709, 0.5299, 0.7473], ["O", 0.5147, 0.7798, 0.3461], ["O", 0.1092, 0.1605, 0.403], ["O", 0.6386, 0.1047, 0.2658], ["O", 0.0131, 0.7621, 0.7544], ["O", 0.7089, 0.2808, 0.7617], ["La", 0.9192, 0.534, 0.6061], ["O", 0.9182, 0.8733, 0.4213], ["O", 0.3759, 0.6571, 0.504], ["La", 0.9909, 0.0895, 0.8684], ["La", 0.5563, 0.8314, 0.6736], ["O", 0.2139, 0.7911, 0.3371], ["La", 0.1574, 0.4716, 0.476], ["N", 0.2851, 0.3708, 0.287], ["Y", 0.4778, 0.1257, 0.3075], ["O", 0.6426, 0.7561, 0.5924], ["La", 0.4361, 0.8387, 0.8054], ["La", 0.1752, 0.1762, 0.7283], ["Y", 0.1766, 0.5031, 0.7093], ["La", 0.1833, 0.8549, 0.6921], ["La", 0.4729, 0.1566, 0.7452], ["O", 0.6918, 0.5909, 0.7745], ["N", 0.8914, 0.8378, 0.8483], ["O", 0.8947, 0.2446, 0.8819], ["O", 0.9417, 0.2403, 0.4755], ["O", 0.5992, 0.3842, 0.8826], ["O", 0.5071, 0.5633, 0.8636], ["N", 0.4426, 0.2317, 0.6551], ["O", 0.8697, 0.3626, 0.3664], ["O", 0.3852, 0.3273, 0.7735], ["La", 0.9364, 0.2207, 0.5838], ["La", 0.0103, 0.7247, 0.2722], ["O", 0.0639, 0.9548, 0.2787], ["O", 0.359, 0.0749, 0.5499], ["O", 0.9967, 0.0502, 0.5503], ["N", 0.4872, 0.0769, 0.8361], ["Y", 0.4713, 0.5686, 0.771], ["O", 0.8052, 0.5379, 0.2342], ["La", 0.1455, 0.1712, 0.2437], ["O", 0.936, 0.1697, 0.2724], ["O", 0.8049, 0.0543, 0.3766], ["O", 0.4234, 0.9265, 0.7205], ["N", 0.6319, 0.3363, 0.3055], ["O", 0.2274, 0.7371, 0.8714], ["La", 0.9577, 0.7247, 0.4715], ["O", 0.8084, 0.2878, 0.6369], ["O", 0.8151, 0.6304, 0.6593], ["La", 0.542, 0.4548, 0.267], ["O", 0.9698, 0.0916, 0.7752], ["N", 0.6673, 0.7277, 0.2605], ["O", 0.0012, 0.4072, 0.7641], ["O", 0.4144, 0.4169, 0.5748], ["La", 0.3288, 0.5595, 0.5919], ["O", 0.7089, 0.9037, 0.4654], ["Y", 0.5727, 0.8524, 0.5327], ["O", 0.4613, 0.9401, 0.4828], ["O", 0.2326, 0.0133, 0.7586], ["N", 0.1033, 0.6347, 0.459], ["Y", 0.053, 0.5788, 0.3714], ["O", 0.0786, 0.6121, 0.6764], ["N", 0.5979, 0.8012, 0.7642], ["O", 0.7114, 0.6054, 0.4598], ["La", 0.5901, 0.1928, 0.5914], ["La", 0.6862, 0.7445, 0.3949], ["La", 0.1103, 0.8659, 0.836], ["O", 0.8049, 0.9667, 0.6725], ["H", 0.8116, 0.5491, 0.196], ["H", 0.6001, 0.7314, 0.2342], ["H", 0.7422, 0.7409, 0.2346], ["H", 0.3895, 0.1601, 0.2067], ["H", 0.4383, 0.0489, 0.8722], ["H", 0.2449, 0.7589, 0.9088], ["H", 0.9075, 0.2586, 0.92], ["H", 0.4772, 0.6008, 0.891]]}, "structure_after_r2scan": {"lattice_angstrom": [[11.46, 0.0, 0.0], [-5.73, 9.924, 0.0], [0.0, 0.0, 25.072]], "sites_fractional": [["Mo", 0.1938, 0.7286, 0.06], ["Se", 0.8614, 0.3972, 0.9934], ["Se", 0.861, 0.3957, 0.1244], ["Mo", 0.3628, 0.063, 0.0607], ["Se", 0.0279, 0.7312, 0.9926], ["Se", 0.0257, 0.7287, 0.1256], ["Mo", 0.1961, 0.2302, 0.061], ["Se", 0.8627, 0.8986, 0.9916], ["Se", 0.86, 0.8958, 0.1271], ["Mo", 0.3596, 0.5624, 0.0595], ["Se", 0.029, 0.2285, 0.9958], ["Se", 0.0265, 0.2295, 0.1264], ["Mo", 0.5272, 0.8968, 0.0599], ["Se", 0.1947, 0.5634, 0.9929], ["Se", 0.1958, 0.5639, 0.1268], ["Mo", 0.5263, 0.3934, 0.0581], ["Se", 0.1955, 0.0633, 0.9948], ["Se", 0.1924, 0.0599, 0.1259], ["Mo", 0.6964, 0.7364, 0.0581], ["Se", 0.3595, 0.395, 0.9935], ["Se", 0.3637, 0.3977, 0.1263], ["Mo", 0.8586, 0.0596, 0.0605], ["Se", 0.5254, 0.7305, 0.9926], ["Se", 0.5275, 0.7301, 0.1256], ["Mo", 0.6927, 0.2275, 0.0589], ["Se", 0.3607, 0.897, 0.9938], ["Se", 0.3606, 0.8951, 0.1268], ["Mo", 0.8608, 0.5645, 0.0586], ["Se", 0.5256, 0.2259, 0.9924], ["Se", 0.5311, 0.2316, 0.1255], ["Mo", 0.0243, 0.8953, 0.0596], ["Se", 0.6938, 0.5655, 0.9923], ["Se", 0.6903, 0.5659, 0.1222], ["Mo", 0.0312, 0.3998, 0.0598], ["Se", 0.6931, 0.0609, 0.9929], ["Se", 0.6935, 0.0627, 0.1263], ["Y", 0.3205, 0.3235, 0.3813], ["Y", 0.5631, 0.4276, 0.5102], ["La", 0.5673, 0.4723, 0.6494], ["O", 0.5351, 0.4882, 0.3577], ["La", 0.6849, 0.968, 0.307], ["La", 0.2557, 0.1579, 0.5961], ["O", 0.0245, 0.7436, 0.571], ["Y", 0.721, 0.5899, 0.8601], ["La", 0.8563, 0.1854, 0.7229], ["N", 0.4041, 0.5622, 0.6793], ["La", 0.1129, 0.9399, 0.3697], ["La", 0.7016, 0.4177, 0.389], ["La", 0.2756, 0.5592, 0.2982], ["O", 0.1683, 0.0629, 0.8694], ["La", 0.3905, 0.1033, 0.4546], ["La", 0.8114, 0.3199, 0.2664], ["O", 0.6796, 0.4136, 0.578], ["N", 0.1955, 0.4896, 0.3817], ["O", 0.0894, 0.4437, 0.5748], ["O", 0.527, 0.029, 0.3751], ["La", 0.7021, 0.2733, 0.8557], ["La", 0.3563, 0.2823, 0.866], ["O", 0.1879, 0.8913, 0.4545], ["La", 0.3729, 0.7962, 0.4043], ["La", 0.6992, 0.1125, 0.4499], ["O", 0.865, 0.5195, 0.8401], ["N", 0.8825, 0.6341, 0.3524], ["La", 0.2571, 0.8131, 0.5354], ["N", 0.2785, 0.5831, 0.7843], ["O", 0.3362, 0.1402, 0.3644], ["Y", 0.932, 0.0297, 0.4632], ["O", 0.3986, 0.7977, 0.5991], ["O", 0.6183, 0.2689, 0.4765], ["O", 0.1038, 0.988, 0.6573], ["N", 0.0665, 0.2632, 0.677], ["La", 0.8098, 0.8283, 0.761], ["O", 0.1689, 0.3136, 0.869], ["O", 0.3693, 0.1868, 0.2392], ["O", 0.6964, 0.0605, 0.5542], ["La", 0.8755, 0.8412, 0.614], ["O", 0.0476, 0.5249, 0.2804], ["La", 0.1082, 0.4722, 0.8453], ["O", 0.3894, 0.3088, 0.4611], ["La", 0.0054, 0.2498, 0.356], ["La", 0.8611, 0.5208, 0.746], ["O", 0.4963, 0.7542, 0.3437], ["O", 0.1067, 0.1475, 0.4048], ["O", 0.6208, 0.0904, 0.2594], ["O", 0.9968, 0.7544, 0.7547], ["O", 0.7001, 0.2693, 0.7625], ["La", 0.9196, 0.5182, 0.6049], ["O", 0.9183, 0.8575, 0.421], ["O", 0.3523, 0.6613, 0.5015], ["La", 0.9811, 0.0808, 0.871], ["La", 0.5487, 0.8208, 0.673], ["O", 0.1999, 0.7769, 0.3434], ["La", 0.1326, 0.4532, 0.4783], ["N", 0.2527, 0.3429, 0.2926], ["Y", 0.4664, 0.1097, 0.3049], ["O", 0.6274, 0.7295, 0.5911], ["La", 0.4264, 0.8303, 0.8044], ["La", 0.1584, 0.1547, 0.7312], ["Y", 0.164, 0.4851, 0.7078], ["La", 0.1727, 0.8403, 0.6921], ["La", 0.4639, 0.147, 0.7444], ["O", 0.6792, 0.5781, 0.7742], ["N", 0.8778, 0.8249, 0.853], ["O", 0.8865, 0.2397, 0.8837], ["O", 0.9353, 0.2232, 0.4825], ["O", 0.5926, 0.3758, 0.8873], ["O", 0.4951, 0.5496, 0.8632], ["N", 0.4425, 0.2217, 0.6546], ["O", 0.8591, 0.3439, 0.3635], ["O", 0.3737, 0.3119, 0.7747], ["La", 0.9294, 0.197, 0.5855], ["La", 0.9837, 0.7024, 0.2719], ["O", 0.062, 0.9427, 0.2785], ["O", 0.3521, 0.0591, 0.5511], ["O", 0.9807, 0.0245, 0.55], ["N", 0.4835, 0.0702, 0.8382], ["Y", 0.4608, 0.5534, 0.77], ["O", 0.7847, 0.5124, 0.2294], ["La", 0.1268, 0.1532, 0.2438], ["O", 0.9184, 0.1588, 0.2731], ["O", 0.8121, 0.0507, 0.3826], ["O", 0.418, 0.9159, 0.72], ["N", 0.6225, 0.32, 0.3051], ["O", 0.2171, 0.7259, 0.8718], ["La", 0.9457, 0.7125, 0.479], ["O", 0.8029, 0.2713, 0.6382], ["O", 0.8073, 0.6168, 0.6593], ["La", 0.5465, 0.4448, 0.2693], ["O", 0.9533, 0.0777, 0.7797], ["N", 0.6994, 0.7413, 0.2775], ["O", 0.9909, 0.3954, 0.7651], ["O", 0.4131, 0.4046, 0.5744], ["La", 0.332, 0.5512, 0.5894], ["O", 0.6995, 0.8815, 0.4638], ["Y", 0.5711, 0.8412, 0.5318], ["O", 0.4689, 0.9412, 0.4823], ["O", 0.227, 0.9957, 0.7609], ["N", 0.043, 0.5847, 0.463], ["Y", 0.0371, 0.5675, 0.3723], ["O", 0.0657, 0.5977, 0.6793], ["N", 0.5847, 0.7877, 0.7655], ["O", 0.7052, 0.5845, 0.4581], ["La", 0.5886, 0.1785, 0.5903], ["La", 0.6922, 0.723, 0.3885], ["La", 0.0954, 0.849, 0.8364], ["O", 0.7958, 0.9461, 0.6745], ["H", 0.7939, 0.53, 0.1917], ["H", 0.621, 0.73, 0.2539], ["H", 0.778, 0.7829, 0.2509], ["H", 0.3948, 0.1622, 0.2062], ["H", 0.4141, 0.0333, 0.8688], ["H", 0.2422, 0.7531, 0.9083], ["H", 0.9126, 0.2637, 0.9204], ["H", 0.4627, 0.5965, 0.8849]]}, "definitions": "The barrier for holes is the channel's valence edge less the insulator's, and that for electrons is the insulator's conduction edge less the channel's. By our own rule, the glass's valence edge passes over one filled level for every 20 anions, which in oxides usually puts it 0.2 to 0.7 eV under the highest, and with nitrogen can put it further. Its conduction edge passes over up to as many empty levels that are spread over fewer than ten atoms.", "notes_on_the_results": {"why_null": "Most of this design's stacks have no gap, so charge can cross their interfaces and pin the line-up. The mean barriers are left null, as are those of each stack with no gap."}, "run_times": ["r²SCAN and HSE06 on the channel in our DFT code, 2 runs (3 to 12 atoms): 10 to 58 s each on 16 vCPUs (AMD EPYC).", "melt, quench and vibrations of the glass with PET-MAD, 6 runs (92 atoms): 670 to 2,050 s each on 4 vCPUs (AMD EPYC, Intel Xeon).", "r²SCAN relaxation of the glass in our DFT code, 6 runs (92 atoms): 387 to 1,083 s each on 16 vCPUs (AMD EPYC, Intel Xeon).", "levels of the glass in our DFT code, once with HSE06 and twice with dielectric-dependent PBE0, 6 runs (92 atoms): 293 to 588 s each on 16 vCPUs (AMD EPYC, Intel Xeon).", "melt and quench of the film with PET-MAD, 16 runs (118 atoms): 1,355 to 2,340 s each on 4 vCPUs (AMD EPYC).", "relaxation of the sheet on the film with PET-MAD and D3, 16 runs (154 atoms): 227 to 676 s each on 4 vCPUs (AMD EPYC, Intel Xeon).", "r²SCAN+rVV10 relaxation of the stack in our DFT code, 16 runs (154 atoms): 108 to 465 s each on 16 vCPUs (AMD EPYC, Intel Xeon)."]}